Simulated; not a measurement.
{"formula": "NaBi5Nb4O18", "space_group": "Cm", "property": "electric field gradients and quadrupole couplings", "method": {"name": "r²SCAN", "program": "dft", "known_error": "In our tests on 74 crystals, 83 quadrupole couplings of various elements lay typically 10% from the measured ones, and within 25% four times in five, though small ones can be far off."}, "notes": ["The gradients are for atoms at rest. Vzz is the tensor's principal value of largest size. A coupling is the size of eQVzz/h, for the isotope's tabulated quadrupole moment Q (Stone, IAEA, INDC(NDS)-0833, 2021, and for Bi arXiv:2503.19488). A site's number counts its element's sites in the structure's order. The gradients are calculated with harder PAW data than usual, which can change the gradients at elements other than Bi by about a tenth.", "Spin–orbit coupling is left out, which can move the gradients at and beside Bi. In our tests it moved some heavy elements' by next to nothing, and Bi's in Bi₂Se₃ by over half.", "The remaining notes are on the crystal's structure and ground state.", "With spin–orbit coupling a gap in r²SCAN is usually too narrow, so it needn't be nearer the real one than the gap without."], "caution": "Some of these results are doubtful; see the notes after them.", "structure": {"cell": {"a": 5.486, "b": 25.037, "c": 5.541, "beta": 90.85}, "sites": [["Na", "2a", 0.0022, 0, -0.0028], ["Bi", "2a", 0.4919, 0, 0.5184], ["Bi", "4b", 0.0441, 0.3008, 0.5439], ["Bi", "4b", 0.4896, 0.3004, 0.0438], ["Nb", "4b", 0.007, 0.416, 0.9744], ["Nb", "4b", 0.0087, 0.0829, 0.4698], ["O", "2a", 0.0952, 0, 0.4261], ["O", "2a", 0.4467, 0, 0.914], ["O", "4b", 0.0881, 0.3439, 0.9362], ["O", "4b", 0.2261, 0.0892, 0.1533], ["O", "4b", 0.2341, 0.4342, 0.2264], ["O", "4b", 0.2507, 0.2507, 0.2584], ["O", "4b", 0.2834, 0.2498, 0.7593], ["O", "4b", 0.3056, 0.4353, 0.7251], ["O", "4b", 0.3229, 0.0846, 0.6423], ["O", "4b", 0.4482, 0.3438, 0.4496]], "relaxed_in": "r²SCAN", "starting_structure": "a calculated one from the Materials Project"}, "values": {"sites": {"Na": {"Vzz_1e21_V_per_m2": -0.51, "asymmetry": 0.32, "isotope": "23Na", "quadrupole_coupling_size_MHz": 1.28, "highest_NQR_line_MHz": 0.649}, "Bi1": {"Vzz_1e21_V_per_m2": 34.4, "asymmetry": 0.61, "Vzz_axis": "along b", "isotope": "209Bi", "quadrupole_coupling_size_MHz": 351, "highest_NQR_line_MHz": 56.6}, "Bi2": {"Vzz_1e21_V_per_m2": -43.9, "asymmetry": 0.44, "Vzz_axis": "at 15° to its shortest bond (to O)", "isotope": "209Bi", "quadrupole_coupling_size_MHz": 448, "highest_NQR_line_MHz": 73.5}, "Bi3": {"Vzz_1e21_V_per_m2": -44.4, "asymmetry": 0.53, "Vzz_axis": "at 18° to its shortest bond (to O)", "isotope": "209Bi", "quadrupole_coupling_size_MHz": 453, "highest_NQR_line_MHz": 73.7}, "Nb1": {"Vzz_1e21_V_per_m2": 4.52, "asymmetry": 0.62, "isotope": "93Nb", "quadrupole_coupling_size_MHz": 35.0, "highest_NQR_line_MHz": 5.64}, "Nb2": {"Vzz_1e21_V_per_m2": 5.85, "asymmetry": 0.56, "isotope": "93Nb", "quadrupole_coupling_size_MHz": 45.3, "highest_NQR_line_MHz": 7.35}, "O1": {"Vzz_1e21_V_per_m2": -4.35, "asymmetry": 0.44, "isotope": "17O", "quadrupole_coupling_size_MHz": 2.69, "highest_NQR_line_MHz": 0.78}, "O2": {"Vzz_1e21_V_per_m2": -4.86, "asymmetry": 0.35, "isotope": "17O", "quadrupole_coupling_size_MHz": 3.01, "highest_NQR_line_MHz": 0.881}, "O3": {"Vzz_1e21_V_per_m2": 2.52, "asymmetry": 0.54, "isotope": "17O", "quadrupole_coupling_size_MHz": 1.56, "highest_NQR_line_MHz": 0.446}, "O4": {"Vzz_1e21_V_per_m2": 1.11, "asymmetry": 0.65, "isotope": "17O", "quadrupole_coupling_size_MHz": 0.689, "highest_NQR_line_MHz": 0.193}, "O5": {"Vzz_1e21_V_per_m2": 2.23, "asymmetry": 0.9, "isotope": "17O", "quadrupole_coupling_size_MHz": 1.38, "highest_NQR_line_MHz": 0.371}, "O6": {"Vzz_1e21_V_per_m2": -3.78, "asymmetry": 0.89, "isotope": "17O", "quadrupole_coupling_size_MHz": 2.34, "highest_NQR_line_MHz": 0.631}, "O7": {"Vzz_1e21_V_per_m2": -3.81, "asymmetry": 0.81, "isotope": "17O", "quadrupole_coupling_size_MHz": 2.36, "highest_NQR_line_MHz": 0.644}, "O8": {"Vzz_1e21_V_per_m2": -2.51, "asymmetry": 0.31, "isotope": "17O", "quadrupole_coupling_size_MHz": 1.55, "highest_NQR_line_MHz": 0.457}, "O9": {"Vzz_1e21_V_per_m2": -3.22, "asymmetry": 0.15, "isotope": "17O", "quadrupole_coupling_size_MHz": 2.0, "highest_NQR_line_MHz": 0.596}, "O10": {"Vzz_1e21_V_per_m2": -2.61, "asymmetry": 0.45, "isotope": "17O", "quadrupole_coupling_size_MHz": 1.61, "highest_NQR_line_MHz": 0.467}}}, "ground_state": {"method": "r²SCAN", "program": "dft", "energy_above_hull_meV_per_atom": 0, "magnetic_order": "none"}, "notes_on_the_results": {"notes": ["By Löwdin's projections, Bi1's p orbital along the axis of Vzz holds 0.47 electrons, and the two across it 0.54 each on average; Bi2's p orbital along the axis of Vzz holds 0.61 electrons, and the two across it 0.50 each on average; Bi3's p orbital along the axis of Vzz holds 0.61 electrons, and the two across it 0.50 each on average. These counts move charge from anions to cations, so they compare only between sites with like neighbours, and to about 0.03 electron. In our tests an imbalance of under 0.2 electron followed the gradient poorly.", "Where the asymmetry is near 1, Vzz's sign and axis say little.", "The remaining notes are on the crystal's structure and ground state.", "Without spin–orbit coupling, a wide gap in r²SCAN of an oxide of Bi is typically within about 10% of the measured edge of absorption."]}, "run_times": {"this_property": ["r²SCAN single point with electric field gradients (28 atoms, 100 k-points, 800 eV cutoff): 85 s on 16 vCPUs (Intel Xeon).", "r²SCAN single point (28 atoms, 100 k-points): 57 s on 16 vCPUs (Intel Xeon).", "Together these used 38 vCPU-minutes."]}}